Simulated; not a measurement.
{"formula": "FeV3O8", "space_group": "C2", "property": "magnetic ground state among collinear orders", "method": {"name": "r²SCAN+U (U = 2.5 eV on Fe and 1 eV on V)", "program": "dft", "known_error": "On oxides and halides with a U in our tests, it told rightly whether a magnet has a net moment or is an antiferromagnet in 158 of 184, missed measured ordered moments by 0.3 μB on average, and gave an order to 10 of 11 that really have none. Its competing phases and elements may have used any of our builds. Put on one zero, their energies agreed within 0.13 meV per atom in nine of ten, but about one magnetic run in fifty ended in another state."}, "notes": ["The moments are spins alone, and a site's is that within a sphere whose radius is about 0.4 of its atom's shortest bond.", "A label such as V1 counts that element's sites, in the structure's order.", "In our tests on oxides, the gap in r²SCAN with a U missed measured ones by 0.5 eV on average, and was about as often too wide as too narrow."], "caution": "Some of these results are doubtful; see the notes after them.", "structure": {"cell": {"a": 8.136, "b": 8.177, "c": 8.127, "beta": 90.16}, "sites": [["Fe", "2a", 0, 0, 0], ["V", "2b", 0, 0.5248, 0.5], ["V", "4c", 0.2375, 0.2617, 0.7523], ["O", "4c", 0.1032, 0.131, 0.8444], ["O", "4c", 0.1274, 0.6525, 0.3668], ["O", "4c", 0.1306, 0.3957, 0.6292], ["O", "4c", 0.1563, 0.8681, 0.1021]], "relaxed_in": "r²SCAN+U (U = 2.5 eV on Fe and 1 eV on V)", "starting_structure": "a calculated one from the Alexandria database"}, "values": {"magnetic_order": "ferrimagnetic", "kind_of_order_is_decided_in_this_method": true, "net_moment_μB_per_formula_unit": 3.0, "magnetisation_T": 0.13, "site_moments_μB": {"Fe": 3.76, "V1": -1.2, "V2": -0.09, "O2": 0.05, "O4": 0.1, "O3": 0.05, "O1": 0.1}, "list_of_orders": [{"order": "the ground state's order (spins opposed in all of the Fe–V1 pairs at 5.62 Å, all at 5.75 Å and none of the Fe–Fe pairs at 5.77 Å)", "energy_meV_per_magnetic_atom": -54}, {"order": "spins opposed in half of the Fe–V1 pairs at 5.62 Å, half at 5.75 Å and all of the Fe–Fe pairs at 5.77 Å", "energy_meV_per_magnetic_atom": -31}, {"order": "spins opposed in all of the Fe–V1 pairs at 5.62 Å, none at 5.75 Å and all of the Fe–Fe pairs at 5.77 Å", "energy_meV_per_magnetic_atom": -31}, {"order": "parallel spins", "energy_meV_per_magnetic_atom": 0}]}, "ground_state": {"method": "r²SCAN+U", "program": "dft", "energy_above_hull_meV_per_atom": 91}, "notes_on_the_results": {"notes": ["By their coarse meshes of k-points, the list's energies can be several meV off.", "The crystal's relaxation began in space group P1 with 12 atoms in the primitive cell, and ended within 0.03 Å of the higher symmetry of space group C2.", "Another structure of this formula, one from Alexandria in space group P-1, lies 73 meV per atom below the crystal.", "Spins are opposed in all of the Fe–V1 pairs at 5.62 Å and in all at 5.75 Å.", "This is the lowest state found from 23 collinear starts. The list's distances and energies, per magnetic atom, are from rougher runs with fewer k-points, on one structure close to the final one. With the two compared states relaxed and with the full k-points, this state lies 48 meV per magnetic atom below parallel spins. The list leaves out further states, from −31 up. The atoms that count as magnetic here are all of the Fe and 1/3 of the V.", "The electrons with a U may settle in several states, and this is the lowest that a search found in this cell."]}}